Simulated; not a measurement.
{"formula": "LaMgIr", "space_group": "Pnma", "property": "Mössbauer parameters", "of": {"nucleus": "193Ir"}, "method": {"name": "r²SCAN", "program": "dft", "known_error": "These runs use's own PAW data, which differ from the ground state's."}, "notes": ["Spin–orbit coupling is left out, which can move the gradients at and beside Ir. In our tests it moved some heavy elements' by next to nothing, and Bi's in Bi₂Se₃ by over half."], "values": {"sites": {"Ir": {"isomer_shift_mm_per_s": 2.09, "quadrupole_splitting_mm_per_s": -3.44, "Vzz_1e21_V_per_m2": -22.0, "asymmetry": 0.28, "Vzz_axis": "towards a neighbouring Mg"}}}, "structure": {"cell": {"a": 7.289, "b": 4.203, "c": 8.774}, "sites": [["La", "4c", 0.0345, 0.25, 0.1797], ["Mg", "4c", 0.132, 0.25, 0.556], ["Ir", "4c", 0.2556, 0.25, 0.8712]], "relaxed_in": "r²SCAN", "starting_structure": "a calculated one from the Open Quantum Materials Database"}, "ground_state": {"method": "r²SCAN", "program": "dft", "energy_above_hull_meV_per_atom": 0, "magnetic_order": "none"}, "notes_on_the_results": {"notes": ["The parameters are for atoms at rest. Velocities are for the γ ray of 73 keV. The splitting has the sign of eQVzz, for the ground level's tabulated quadrupole moment Q of +751 mb (Stone, IAEA, INDC(NDS)-0833, 2021).", "By Löwdin's projections in the DFT code, Ir's d orbitals hold 8.39 electrons, and dxy + dx²−y² − (dxz + dyz)/2 − dz² is −0.03, with z along the axis of Vzz. These counts move charge from anions to cations, so they compare only between sites with like neighbours, and to about 0.03 electron. A positive imbalance makes Vzz more positive, but uneven p orbitals, which aren't counted, often outweigh it.", "The isomer shift is against Ir metal, from the density at the nucleus by a straight line that is fitted to the measured shifts of 7 sites. So few sites make the known error itself unsure, and five of them are complex ions, which we calculated in salts of our own choice."]}, "run_times": {"this_property": ["r²SCAN single point with electric field gradients (12 atoms, 720 k-points): 90 s on 4 vCPUs (Intel Xeon).", "r²SCAN single point with electric field gradients on a coarser k-mesh as a check (12 atoms, 320 k-points): 43 s on 4 vCPUs (Intel Xeon).", "r²SCAN single point (12 atoms, 320 k-points): 29 s on 4 vCPUs (AMD EPYC).", "Together these used 11 vCPU-minutes."]}}